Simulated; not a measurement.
{"title": "SbH₃(g) → SbH₂* + H*, at two bonded surface atoms (bare In and bare P) on InP(110)", "sort": "dissociative adsorption", "process": "epitaxy on InP from the vapour, or its doping, pretreatment or contamination", "equation": "SbH₃(g) → SbH₂* + H*", "surface": "InP(110): unreconstructed, and the face of cleavage rather than the usual one of growth. It is clean. The site is two bonded surface atoms (In and P), which are bare. In the equation, * marks a group on the surface.", "molecules": ["stibine"], "series": [{"series": "dissociative adsorption, as the reaction changes (crystal: InP; face: (110); cover of the other sites: none; at two bonded surface atoms (bare In and bare P))", "what_changes": "the reaction", "here": "SbH₃(g) → SbH₂* + H*"}, {"series": "dissociative adsorption, as the face changes (reaction: SbH₃(g) → SbH₂* + H*; crystal: InP; cover of the other sites: none)", "what_changes": "the face", "here": "(110), at two bonded surface atoms (bare In and bare P)"}, {"series": "dissociative adsorption, as the crystal changes (reaction: SbH₃(g) → SbH₂* + H*; face: (110); cover of the other sites: none; site: two bonded surface atoms)", "what_changes": "the crystal", "here": "InP, at two bonded surface atoms (bare In and bare P)"}], "method": {"slab": "The slab has 5 atomic layers, and was built at the bulk's r²SCAN+rVV10 lattice constants. Its lowest layer is held, as is the underside's ending of H. The top's reconstruction and cover were chosen, and weren't tested against others. For this record DFT relaxed all but the 24 held atoms of the slab's 72 (In₃₀P₃₀H₁₂), in a periodic cell of 12.49 by 11.77 Å at 90° (1.47 nm²) that is 27.5 Å high. Any DFT that went into making the slab beforehand, as for its lattice constants, was done in our DFT code, another plane-wave PAW code.", "dft": "Plane-wave PAW DFT in VASP 6.6.1, with a cutoff of 500 eV, a 2×2 mesh of k-points shifted from Γ by 0.5 and 0.5 of a step, Gaussian smearing of 0.02 eV and a dipole correction. Each gas is one molecule in a box, at the same cutoff. The PAW datasets are VASP's H_GW, In_d, P_h and Sb_GW, whose projectors are applied in real space on slabs. Structures were converged on r²SCAN+rVV10's own forces, to 0.03 eV/Å unless a doubt says otherwise, by our optimiser, in which a learned potential only chooses the next point. Each energy is then a single point from a fresh start, with its total moment held at a whole number. Where a closed shell on a slab had orbitals that polarise easily, or a narrow gap, a start with opposed moments was tried too, and a triplet if that won, if the gap was narrow or, in r²SCAN+rVV10, if one atom had filled and empty levels close together. A molecule with a small gap was tried at other total moments. Other methods began from r²SCAN+rVV10's moments, and on a slab kept an open shell's total. The lowest state is given, and that search can miss a lower one. The values in HSE06-D3(BJ), rev-vdW-DF2 and RPBE are such single points on r²SCAN+rVV10's structures, and not those methods' own minima or saddles. RPBE has no dispersion term, so can put a state that dispersion binds, as it does a large adsorbed molecule, far too high. Short launches in RPBE start each run, seed its spins, and print the charges of r²SCAN+rVV10's orbitals, which they then hold still. Their energies and forces, of which VASP can warn, aren't used.", "search": "Paths were searched with the potential PET-MAD (PET-MAD-S 1.6, learned from r²SCAN without spin), with D3(BJ) added. From 2 choices of reacting atoms it relaxed 110 poses with the bonds half made, tried to climb from 18 of them to saddles, and drove the bonds from 10 other starts, and found 16 paths, repeats included. The choices were of these sorts: SbH₂ goes to the In atom and H to the P atom; SbH₂ goes to the P atom and H to the In atom. 6 of the lowest paths were then tried in DFT. The record gives one that runs downhill from the gas if there is one, and otherwise the lowest, preferring those without side reactions. Each saddle has a negative curvature in DFT, and was followed down on both sides. A lower path, or another reaction altogether, may exist. Any barrier between the gas and the path's start wasn't searched for in DFT.", "zero_point_terms": "They are harmonic, from the vibrations of 10 atoms at and around the reacting bonds, with all the others held. Each is for r²SCAN+rVV10's own states, and needn't suit a method whose value is between others. DFT's are from central differences of 0.03 Å, which soften the turning of an X–H, so that a free H₂'s or HF's reads up to about 200i cm⁻¹. "}, "known_errors": ["This sort of step missed our check against measurements. Against 3 measured activation energies of hydrides' and HCl's sticking on Si(001) and Ge(001), with zero-point terms added and the lowest of our mechanisms for each, r²SCAN+rVV10 was off by 0.33 eV on average (98% of their mean size), and too low in each. On the same structures the error was 0.26 eV (77%) in HSE06-D3(BJ), 0.21 eV (62%) in rev-vdW-DF2, 0.19 eV (57%) in RPBE. An apparent activation energy of sticking is only a rough measure of the saddle's energy from the gas. These checks, and any counts of repeated searches, are from calculations in our DFT code, another code. On our DFT code's structures for 81 cases, VASP's barriers and energies differed from that code's by a mean 0.016 eV in r²SCAN+rVV10 (1.4% of their mean size), by 0.009 eV or less in HSE06-D3(BJ) and RPBE (under 1%), and by 0.031 eV in rev-vdW-DF2 (3%). In the 38 quickest of 64 cases that were repeated whole, r²SCAN+rVV10's values differed by a median 0.013 eV (1%). But three of those searches ended with another path or site, and had values up to fourfold, or 1.5 eV, apart.", "In 94 random steps of this kind, a second search with two to four times the tries found a path more than 0.1 eV lower, or one with no barrier, in 6, where barriers averaged 1.0 eV. Six slower ones hadn't ended, and neither search can find a mechanism that wasn't among its routes.", "In our DFT code, a finer k-mesh moved barriers and reaction energies by under 0.01 eV on average (under 1%), and by 0.17 eV at most.", "Energies are electronic ones, extrapolated to no smearing, with no zero-point, thermal or entropy terms and no spin–orbit coupling. They hold for this slab and coverage, and the slab's size wasn't varied for this case."], "reacting_bonds": {"site_and_mechanism": "SbH₂ goes to the In atom and H to the P atom", "bonds_to_form": ["Sb73–In8", "H74–P4"], "bonds_to_break": ["Sb73–H74"]}, "outcome": "One saddle was found on the path.", "values": [{"quantity": "barrier", "definition": "The energy of the saddle less that of the path's start.", "eV": {"r²SCAN+rVV10": 0.97, "HSE06-D3(BJ)": 1.02, "rev-vdW-DF2": 0.91, "RPBE": 0.91}, "agreement": "The slab's 3 methods with dispersion span 0.11 eV, or 11% of r²SCAN+rVV10's value.", "zero_point_term_to_add_eV": {"r²SCAN+rVV10": -0.09}}, {"quantity": "saddle's energy from the gas", "definition": "The energy of the saddle less that of the reactants apart. It's negative where the saddle lies below the gas's level.", "eV": {"r²SCAN+rVV10": 0.3, "HSE06-D3(BJ)": 0.15, "rev-vdW-DF2": 0.33, "RPBE": 0.84}, "agreement": "The slab's 3 methods with dispersion agree on the sign, and span 0.18 eV, or 60% of r²SCAN+rVV10's value. RPBE, without dispersion, has the same sign as r²SCAN+rVV10.", "zero_point_term_to_add_eV": {"r²SCAN+rVV10": -0.04}}, {"quantity": "reverse barrier", "definition": "The energy of the saddle less that of the path's end.", "eV": {"r²SCAN+rVV10": 1.51, "HSE06-D3(BJ)": 1.58, "rev-vdW-DF2": 1.44, "RPBE": 1.45}, "agreement": "The slab's 3 methods with dispersion span 0.14 eV, or 9% of r²SCAN+rVV10's value.", "zero_point_term_to_add_eV": {"r²SCAN+rVV10": -0.1}}, {"quantity": "adsorption energy", "definition": "The energy of the path's start less that of the reactants apart. It's negative where the gas binds, before it reacts. Only places near the reacting sites were searched.", "eV": {"r²SCAN+rVV10": -0.66, "HSE06-D3(BJ)": -0.86, "rev-vdW-DF2": -0.58, "RPBE": -0.07}, "agreement": "The slab's 3 methods with dispersion agree on the sign, and span 0.28 eV, or 42% of r²SCAN+rVV10's value. RPBE, without dispersion, has the same sign as r²SCAN+rVV10.", "zero_point_term_to_add_eV": {"r²SCAN+rVV10": 0.05}}, {"quantity": "reaction energy", "definition": "The energy of the path's end less that of the reactants apart. It's negative where the step releases energy. The product is the minimum in which this path ends, and may not be the lowest.", "eV": {"r²SCAN+rVV10": -1.2, "HSE06-D3(BJ)": -1.43, "rev-vdW-DF2": -1.11, "RPBE": -0.61}, "agreement": "The slab's 3 methods with dispersion agree on the sign, and span 0.32 eV, or 27% of r²SCAN+rVV10's value. RPBE, without dispersion, has the same sign as r²SCAN+rVV10.", "zero_point_term_to_add_eV": {"r²SCAN+rVV10": 0.06}}, {"quantity": "reaction energy to the lowest product found", "definition": "The same equation's energy, to the lowest product of a separate search over sites and conformers, which a learned potential proposed and DFT relaxed. No path to that product was calculated. This case's series take this value. Its route or site, before it relaxed: SbH₂ goes to the In atom and H to the P atom. In it P4 is bonded to H74, In7, In16 and In8; In8 is bonded to P5, P20, P4 and Sb73; Sb73 is bonded to H75, H76 and In8; H74 is bonded to P4.", "eV": {"r²SCAN+rVV10": -1.29, "HSE06-D3(BJ)": -1.53, "rev-vdW-DF2": -1.21, "RPBE": -0.7}, "agreement": "The slab's 3 methods with dispersion agree on the sign, and span 0.32 eV, or 25% of r²SCAN+rVV10's value. RPBE, without dispersion, has the same sign as r²SCAN+rVV10."}], "rate_constants": {"about": "log₁₀ of rates in s⁻¹ over one saddle at one site, by harmonic transition-state theory. Each takes its method's energies, and r²SCAN+rVV10's quantum vibrations of the atoms that the zero-point terms cover, with those under 50 cm⁻¹ raised to that. The spread is that of the methods with dispersion. It isn't the whole error, since tunnelling, other paths, anharmonic motion and the other atoms' entropy are left out. None is given where a barrier is too low for the theory, or from a molecule that the method binds by under 3kT. They haven't been checked against measurements, and aren't rates of growth or etching.", "tables": [{"of": "From the gas over the saddle. It's for a free site and an ideal gas at 1 Torr, and holds while adsorbed molecules mostly desorb again. None is given where they would mostly fill the site.", "rates": [{"celsius": 400, "log10_per_second": {"r²SCAN+rVV10": 0.1, "HSE06-D3(BJ)": 1.2, "rev-vdW-DF2": -0.1, "RPBE": -3.9}, "spread_in_decades": 1.3}, {"celsius": 550, "log10_per_second": {"r²SCAN+rVV10": 0.6, "HSE06-D3(BJ)": 1.6, "rev-vdW-DF2": 0.5, "RPBE": -2.7}, "spread_in_decades": 1.1}, {"celsius": 700, "log10_per_second": {"r²SCAN+rVV10": 1.0, "HSE06-D3(BJ)": 1.8, "rev-vdW-DF2": 0.9, "RPBE": -1.8}, "spread_in_decades": 0.9}]}, {"of": "From the path's start over the saddle. The molecule can desorb instead, so this doesn't rank gases by how readily they react.", "rates": [{"celsius": 400, "log10_per_second": {"r²SCAN+rVV10": 5.9, "HSE06-D3(BJ)": 5.5, "rev-vdW-DF2": 6.3, "RPBE": null}, "spread_in_decades": 0.8}, {"celsius": 550, "log10_per_second": {"r²SCAN+rVV10": 7.2, "HSE06-D3(BJ)": 6.8, "rev-vdW-DF2": 7.5, "RPBE": null}, "spread_in_decades": 0.7}, {"celsius": 700, "log10_per_second": {"r²SCAN+rVV10": 8.0, "HSE06-D3(BJ)": 7.8, "rev-vdW-DF2": 8.3, "RPBE": null}, "spread_in_decades": 0.5}]}, {"of": "Backwards from the path's end over the saddle.", "rates": [{"celsius": 400, "log10_per_second": {"r²SCAN+rVV10": 2.2, "HSE06-D3(BJ)": 1.7, "rev-vdW-DF2": 2.7, "RPBE": 2.6}, "spread_in_decades": 1.0}, {"celsius": 550, "log10_per_second": {"r²SCAN+rVV10": 4.2, "HSE06-D3(BJ)": 3.7, "rev-vdW-DF2": 4.6, "RPBE": 4.5}, "spread_in_decades": 0.9}, {"celsius": 700, "log10_per_second": {"r²SCAN+rVV10": 5.5, "HSE06-D3(BJ)": 5.2, "rev-vdW-DF2": 5.9, "RPBE": 5.8}, "spread_in_decades": 0.7}]}]}, "notes": ["HSE06-D3(BJ)'s exact exchange is on VASP's coarser grid (PRECFOCK = Fast). "], "states": {"about": "All of these are r²SCAN+rVV10's, unless a key names another method. An atom's number is its place in the cell, and a bonded neighbour is any atom within about 1.3 times the sum of the covalent radii, which at a saddle can be a mere contact. Energies count from the surface before the step, with any arriving gas far away. An imaginary wavenumber is from DFT's curvature along a direction that the optimiser's model gave, so its size is roughly a lower limit. Stiff vibrations are the harmonic ones above 1300 cm⁻¹, of the atoms around the reacting bonds alone. A slab's gap and edges are those of the whole thin slab at its k-points, surface states and underside included, so they aren't the material's own. Those points omit Γ, so they can overstate even the slab's gap, and serve only to compare states. Where a molecule has no bound empty level, its LUMO is a state of its box. The dipole is the whole cell's, and is positive where its positive end is on top. Bader's charges are from VASP's smooth valence density, in basins that critic2 found, and in tests lay up to 0.23 e from those of our DFT code (about 6% of Si's, and 10% of H's). ", "in_order": [{"state": "the surface before the step", "is": "a minimum", "bonded_neighbours_Å": {"P4": "In7 2.51, In8 2.51, In16 2.57", "In8": "P5 2.51, P4 2.51, P20 2.52"}, "bader_charges_e": {"P4": -0.79, "In8": 0.84}, "gap_eV": {"r²SCAN+rVV10": 1.96, "HSE06-D3(BJ)": 2.37}, "band_edges_from_the_vacuum_eV": {"r²SCAN+rVV10": {"highest_filled": -5.61, "lowest_empty": -3.66}, "HSE06-D3(BJ)": {"highest_filled": -5.83, "lowest_empty": -3.46}}, "dipole_e_Å": -0.01}, {"state": "the arriving gas", "is": "a molecule of SbH₃", "lengths_Å": {"Sb73–H74": 1.72}, "stiff_vibrations_per_cm": [1964, 1965, 1966], "bonded_neighbours_Å": {"Sb73": "H75 1.72, H74 1.72, H76 1.72", "H74": "Sb73 1.72"}, "bader_charges_e": {"Sb73": 0.88, "H74": -0.29}, "homo_lumo_gap_eV": {"r²SCAN+rVV10": 6.01, "HSE06-D3(BJ)": 6.41}}, {"state": "the path's start", "is": "a minimum", "energy_eV": -0.66, "lengths_Å": {"Sb73–In8": 3.08, "H74–P4": 4.67, "Sb73–H74": 1.71}, "stiff_vibrations_per_cm": [1969, 2007, 2021], "bonded_neighbours_Å": {"P4": "In7 2.50, In8 2.54, In16 2.55", "In8": "P20 2.52, P5 2.53, P4 2.54, Sb73 3.08", "Sb73": "H76 1.70, H75 1.70, H74 1.71, In8 3.08", "H74": "Sb73 1.71"}, "bader_charges_e": {"P4": -0.82, "In8": 0.84, "Sb73": 0.89, "H74": -0.27, "sum over the atoms from the gas": 0.13}, "gap_eV": {"r²SCAN+rVV10": 1.98, "HSE06-D3(BJ)": 2.39}, "dipole_e_Å": 0.24}, {"state": "the saddle", "is": "a saddle", "energy_eV": 0.3, "lengths_Å": {"Sb73–In8": 2.9, "H74–P4": 1.77, "Sb73–H74": 1.96}, "angles_deg": {"H74–Sb73–In8": 73, "Sb73–H74–P4": 123}, "imaginary_wavenumber_per_cm": 757, "stiff_vibrations_per_cm": [1897, 1989], "bonded_neighbours_Å": {"P4": "H74 1.77, In7 2.51, In16 2.58, In8 2.60", "In8": "P20 2.52, P5 2.53, P4 2.60, Sb73 2.90", "Sb73": "H75 1.70, H76 1.72, H74 1.96, In8 2.90", "H74": "P4 1.77, Sb73 1.96"}, "bader_charges_e": {"P4": -0.76, "In8": 0.82, "Sb73": 0.53, "H74": -0.06, "sum over the atoms from the gas": -0.04}, "gap_eV": {"r²SCAN+rVV10": 1.96, "HSE06-D3(BJ)": 2.35}, "dipole_e_Å": 0.13}, {"state": "the path's end", "is": "a minimum", "energy_eV": -1.2, "lengths_Å": {"Sb73–In8": 2.82, "H74–P4": 1.42, "Sb73–H74": 4.35}, "stiff_vibrations_per_cm": [1928, 1952, 2385], "bonded_neighbours_Å": {"P4": "H74 1.42, In7 2.53, In16 2.56, In8 2.66", "In8": "P5 2.55, P20 2.59, P4 2.66, Sb73 2.82", "Sb73": "H76 1.72, H75 1.72, In8 2.82", "H74": "P4 1.42"}, "bader_charges_e": {"P4": -0.19, "In8": 0.76, "Sb73": 0.44, "H74": -0.43, "sum over the atoms from the gas": -0.56}, "gap_eV": {"r²SCAN+rVV10": 1.98, "HSE06-D3(BJ)": 2.41}, "dipole_e_Å": -0.02}]}, "structures": {"about": "Positions in Å of the reacting groups and the atoms that hold them, with the vacuum along +z. The slab is periodic in its plane, so two bonded atoms may be printed a cell apart. The minima and saddles are r²SCAN+rVV10's.", "the path's start": "P4 2.09 4.15 15.97; P5 6.23 4.18 16.00; In7 0.00 5.37 15.32; In8 4.15 5.53 15.46; In16 2.09 2.88 13.76; P20 4.17 7.27 13.63; Sb73 3.73 7.30 17.94; H74 4.40 6.49 19.29; H75 2.14 7.27 18.53; H76 4.13 8.87 18.48", "the saddle": "P4 2.08 4.22 15.85; P5 6.24 4.14 15.99; In7 -0.05 5.41 15.31; In8 4.25 5.63 15.55; In16 2.09 2.80 13.70; P20 4.17 7.28 13.65; Sb73 3.16 6.28 18.16; H74 2.27 4.63 17.56; H75 1.85 7.31 17.83; H76 3.59 6.97 19.68", "the path's end": "P4 2.13 4.43 15.59; P5 6.25 4.11 16.01; In7 -0.16 5.46 15.29; In8 4.37 5.83 15.93; In16 2.10 2.80 13.60; P20 4.17 7.22 13.75; Sb73 3.87 7.00 18.44; H74 1.93 3.54 16.67; H75 2.24 7.25 17.96; H76 4.30 8.56 17.87"}, "run_times": ["relaxations with the learned potential PET-MAD and D3(BJ) (72 atoms): 23 s on 8 vCPUs (AMD EPYC).", "search for the step's paths with the learned potential PET-MAD and D3(BJ) (76 atoms): 2,432 s on 16 vCPUs (AMD EPYC).", "r²SCAN+rVV10 relaxation in VASP, with the learned potential PET-MAD choosing the steps, 7 runs (72 to 76 atoms): 824 to 2,126 s each on 32 vCPUs (AMD EPYC, Intel Xeon).", "r²SCAN+rVV10 single point in VASP, after a rough start in RPBE, 10 runs (72 to 76 atoms): 539 to 1,683 s each on 32 vCPUs (AMD EPYC, Intel Xeon).", "r²SCAN+rVV10 relaxation of a molecule in VASP, with the learned potential PET-MAD choosing the steps (4 atoms): 80 s on 8 vCPUs (AMD EPYC).", "r²SCAN+rVV10 single point of a molecule in VASP, after a rough start in RPBE (4 atoms): 142 s on 8 vCPUs (AMD EPYC).", "r²SCAN+rVV10 search for saddles and their ends in VASP, with the learned potential PET-MAD choosing the steps (76 atoms): 15,822 s on 32 vCPUs (AMD EPYC).", "rev-vdW-DF2 single point of a molecule in VASP, after a rough start in RPBE (4 atoms): 56 s on 8 vCPUs (Intel Xeon).", "RPBE single point of a molecule in VASP, after a rough start in RPBE (4 atoms): 19 s on 8 vCPUs (AMD EPYC).", "HSE06-D3(BJ) single point of a molecule in VASP, after a rough start in RPBE (4 atoms): 43 s on 8 vCPUs (Intel Xeon).", "rev-vdW-DF2 single point in VASP, after a rough start in RPBE, 5 runs (72 to 76 atoms): 258 to 990 s each on 32 vCPUs (AMD EPYC, Intel Xeon).", "RPBE single point in VASP, after a rough start in RPBE, 5 runs (72 to 76 atoms): 230 to 698 s each on 32 vCPUs (AMD EPYC, Intel Xeon).", "HSE06-D3(BJ) single point in VASP, after a rough start in RPBE, 5 runs (72 to 76 atoms): 2,267 to 10,473 s each on 32 vCPUs (AMD EPYC, Intel Xeon).", "r²SCAN+rVV10 force constants by finite differences in VASP, 4 runs (72 to 76 atoms): 6,130 to 20,983 s each on 32 vCPUs (AMD EPYC, Intel Xeon).", "r²SCAN+rVV10 force constants by finite differences in VASP (4 atoms): 841 s on 8 vCPUs (Intel Xeon).", "search for the lowest product with the learned potential PET-MAD and D3(BJ) (76 atoms): 176 s on 16 vCPUs (Intel Xeon)."]}